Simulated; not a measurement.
{"fragment": "CH3C(CH2)CH3", "formula": "C4H8", "face": "Ni₂Al₃(10-11)", "about": "Part of a network of reactions for the thermal atomic layer deposition of Ni2Al3 on itself. The slab was cut from the crystal at rev-vdW-DF2's lattice (a = 4.023, c = 4.895 Å), and is 8.5 Å thick, with its lowest 56% of atoms held and Al outermost. In rev-vdW-DF2 it had the lowest surface energy of 27 endings of 9 low-index faces that aren't polar, each in its smallest cell, at chemical potentials midway between those of the film's equilibria with its two neighbouring solids. In rev-vdW-DF2's tests of this slab with Cl, CO and an adatom, a finer k-mesh than the energies' moved an energy of adsorption by up to 0.01 eV (0.9%), a wider cell (where the site was the same) by 0.01 eV (0.9%), and more held layers by 0.04 eV (2.9%), where the percentages are of those energies' mean size.", "method": "Plane-wave PAW DFT. rev-vdW-DF2 made the structures and vibrations, from starts that learned potentials proposed, and r²SCAN+rVV10, optB88-vdW and RPBE are single points on those structures. optB88-vdW is close kin to rev-vdW-DF2, so their agreement shows little, and RPBE has no dispersion, so it binds large fragments too weakly. A star marks what is adsorbed. Each fragment is alone in its cell on a clean face, where a film that grows is crowded and rough. Energies are electronic, with no zero-point energy unless they say so. The slab is Al60Ni30, with its lowest 50 atoms held, in a cell of 1.21 nm² by 25 Å, with a dipole correction. Its k-mesh is 2×2 shifted for structures and 3×3 for energies, which are extrapolated from a Gaussian smearing of 0.2 eV. Each energy had a search for lower electronic states. rev-vdW-DF2's also tested for a magnet, and the other methods have spin only where it found one. Free molecules and solids were relaxed in rev-vdW-DF2 too, in cells and meshes of their own, and each method has one cutoff for them and the slab. Atoms count as bonded within 1.22 times the sum of their covalent radii plus 0.1 Å, and hollows of different stacking aren't told apart. Wavenumbers are with the slab held still, so by the reduced mass the stretch of a bond to one of its atoms is too low, by up to about half where that atom is much the lighter.", "search": "The learned potential PET-MAD relaxed 112 starts, which were made by docking it at random sites. It then tried 64 changes to the lowest. Another learned potential relaxed 144 more starts. DFT relaxed 2 of the proposed structures.", "known_errors": ["Against 9 binding energies of H, O and small molecules on Ru, Rh and Ir, derived from measurements, the mean absolute error was 0.33 eV (29% of the mean size) in rev-vdW-DF2, 0.49 (43%) in r²SCAN+rVV10, 0.33 (29%) in optB88-vdW and 0.29 (25%) in RPBE. In rev-vdW-DF2, all of them were too strong. RPBE's error is mostly that of NH₃ and two alkanes, which it binds too weakly or not at all. In rev-vdW-DF2, 7 differences between them of over 0.2 eV (0.61 on average) were 25% off, and 100% had the right sign. So rev-vdW-DF2 missed our pass mark (0.2 eV and 25%, with differences under 50% off and 85% right in sign). Trends between faces are barely tested. No measured case had a halogen, a precursor or a large ligand, or was on Mo or a compound.", "A random 75 early fragments were searched again, about three times as hard and from another seed. In rev-vdW-DF2 that found a state over 0.1 eV lower (3% of a mean formation energy) in 6 of them, by at most 0.8 eV. The larger ones among them had had about 50 to 65 starts on PET-MAD, where later ones have 112."], "adsorption_energy_eV": {"reaction": "CH3C(CH2)CH3(g) → CH3C(CH2)CH3*", "rev-vdW-DF2": -1.48, "r²SCAN+rVV10": -1.55, "optB88-vdW": -1.56, "RPBE": -0.64, "range": "0.92 eV, 70% of their mean size (0.08 eV without RPBE)", "signs": "agree"}, "formation_energy_eV": {"reaction": "4 CH4(g) → CH3C(CH2)CH3* + 4 H2(g)", "rev-vdW-DF2": 1.81, "r²SCAN+rVV10": 2.15, "optB88-vdW": 1.71, "RPBE": 3.03, "range": "1.32 eV, 61% of their mean size (0.44 eV without RPBE)", "signs": "agree"}, "desorption": {"about": "Whole, by detailed balance with an ideal gas, assuming that every collision sticks with no barrier, on 15 sites a nm². It may react sooner. The adsorbate's atoms vibrate harmonically on a rigid slab, with imaginary modes and those under 50 cm⁻¹ raised to that, which understates the entropy of what is loosely bound.", "°C": [200, 300, 400], "rev-vdW-DF2_zero_point_change_on_adsorbing_eV": -0.01, "free_energy_of_adsorption_at_10_Pa_eV": {"rev-vdW-DF2": [-0.19, 0.08, 0.35], "r²SCAN+rVV10": [-0.25, 0.02, 0.29], "optB88-vdW": [-0.26, 0.01, 0.28], "RPBE": [0.65, 0.92, 1.19]}, "log10_rate_constant_per_s": {"rev-vdW-DF2": [2.0, 4.7, 6.6], "r²SCAN+rVV10": [1.3, 4.1, 6.1], "optB88-vdW": [1.3, 4.1, 6.0], "RPBE": [11.0, 12.1, 12.9], "range": [9.7, 8.0, 6.9], "range_without_RPBE": [0.7, 0.6, 0.6]}}, "in_rev-vdW-DF2": {"bonded": "C to 1 Al (×2)", "bonds_to_the_slab_Å": {"C1–Al(s)": [2.03], "C4–Al(s)": [2.07]}, "own_bonds_Å": {"C1–C4": 1.55, "C4–C5": 1.53, "C4–C9": 1.53}, "bader_charge_e": -1.36, "bader_charges_e": {"C1": -0.65, "C4": -0.52, "C5": 0.01, "C9": 0.02}, "work_function_eV": {"clean": 3.87, "with_it": 4.02}, "largest_move_of_a_slab_atom_Å": 0.46, "wavenumbers_cm-1": "65 86 126 206 216 270 287 345 374 428 557 578 777 909 923 971 994 1018 1092 1146 1178 1328 1350 1373 1408 1423 1427 1440 2851 2871 2886 2893 2927 2932 2946 2955", "poses_and_their_eV_above_it_on_the_structures_mesh": [["C to 1 Al (×2)", 0.0], ["C to 1 Al (×2)", 0.37]], "structure_Å": "C1 0.00 0.00 2.20; H2 -0.51 -0.68 2.91; H3 1.06 0.04 2.52; C4 -0.62 1.42 2.24; C5 -2.04 1.37 2.81; H6 -2.54 2.35 2.79; H7 -2.68 0.63 2.28; H8 -2.02 1.03 3.87; C9 0.21 2.37 3.10; H10 1.26 2.44 2.74; H11 0.26 2.00 4.15; H12 -0.20 3.39 3.12; Al(s) -0.01 -0.73 0.31; Al(s) -0.71 2.04 0.26"}, "run_times": ["a search for a fragment's poses with the learned potential PET-MAD (102 atoms): 766 s on 16 vCPUs (Intel Xeon).", "relaxations with a learned potential, and not DFT (102 atoms): 20 s on one shared H100.", "rev-vdW-DF2 relaxation of a slab, 3 runs (90 to 102 atoms): 31 to 96 s each on 16 vCPUs (AMD EPYC, Intel Xeon).", "rev-vdW-DF2 single point on a slab, with a search for lower electronic states, 3 runs (90 to 102 atoms): 43 to 650 s each on 16 vCPUs (Intel Xeon).", "r²SCAN+rVV10 single point on a slab, with a search for lower electronic states, 2 runs (90 to 102 atoms): 135 to 263 s each on 16 vCPUs (AMD EPYC).", "optB88-vdW single point on a slab, with a search for lower electronic states, 2 runs (90 to 102 atoms): 32 to 61 s each on 16 vCPUs (AMD EPYC, Intel Xeon).", "RPBE single point on a slab, with a search for lower electronic states, 2 runs (90 to 102 atoms): 42 to 63 s each on 16 vCPUs (AMD EPYC, Intel Xeon).", "rev-vdW-DF2 force constants of an adsorbate by finite differences in the DFT code, 2 runs (102 atoms): 450 to 974 s each on 16 vCPUs (AMD EPYC, Intel Xeon)."]}